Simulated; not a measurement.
{"formula": "Fe2Ge", "space_group": "P-62m", "property": "band gap", "method": {"name": "HSE06, without phonons or spin–orbit coupling", "program": "dft", "known_error": "In our tests HSE06 closed several narrow gaps, of up to 0.3 eV, and an optical one of 0.75 eV. A zero can also be false where the real crystal has a lower symmetry."}, "notes": ["The remaining notes are on the crystal's structure and ground state.", "r²SCAN puts the magnetic metals Cr, Fe and Co too low in energy beside many of their compounds, so one that has been made can seem unstable, most of all where that element is among its competing phases.", "r²SCAN can give a metal moments that are too large, or that the real one lacks, and can choose the wrong order."], "caution": "The crystal's structure or ground state is in some doubt; see the notes after the results.", "values": {"band_gap_eV": 0.0}, "structure": {"cell": {"a": 6.528, "c": 3.047}, "sites": [["Fe", "3f", 0.3892, 0, 0], ["Fe", "3g", 0.7268, 0, 0.5], ["Ge", "1a", 0, 0, 0], ["Ge", "2d", "1/3", "2/3", 0.5]], "relaxed_in": "r²SCAN", "starting_structure": "a calculated one from the Open Quantum Materials Database"}, "ground_state": {"method": "r²SCAN", "program": "dft", "energy_above_hull_meV_per_atom": 107, "band_gap_eV": 0.0, "magnetic_order": "ferromagnetic"}, "notes_on_the_results": {"notes": ["Neither spin has a gap at the Fermi level in HSE06.", "The remaining notes are on the crystal's structure and ground state.", "Another structure of this formula, one built by analogy with a form of Ni₂Ge, in space group Pnma, lies 25 meV per atom below the crystal."]}, "run_times": {"this_property": ["HSE06 single point with band energies (9 atoms, 144 k-points, bands at 9 k-points, spin-polarised): 6.4 min on 16 vCPUs (AMD EPYC).", "HSE06 single point, with its SCF unconverged (9 atoms, 144 k-points, spin-polarised): 52 s on 16 vCPUs (AMD EPYC).", "HSE06 single point (9 atoms, 144 k-points, spin-polarised): 2.5 min on 16 vCPUs (AMD EPYC).", "Together these used 2.6 vCPU-hours."]}}